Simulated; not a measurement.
{"film": "amorphous InGaZnO₄ of low density (4.75 g/cm³)", "defect": "an oxygen vacancy", "method": "Plane-wave PAW DFT in VASP 6.6.1, with the potentials In_d, Ga_d_GW, Zn, O and H, at 450 eV, in a periodic amorphous cell of about 72 metal atoms, made self-consistent at the one k-point (¼, ¼, ¼). Each run begins with a rough one in PBEsol, which in a charged cell gives a BRMIX warning, as it starts from neutral atoms. Every run is a single point at a structure that r²SCAN relaxed in our DFT code, in a cell that a learned potential had quenched. A defect's structure is a minimum from a search about one site. It needn't be the lowest there, nor its charge the stable one. The cell has one defect for about 100 O, and a uniform background cancels any charge. Its O are matched to the perfect film's by the least movement, which also names any vacant site, and a distance from the defect is from the nearest of that site and its H. r²SCAN and LAK are meta-GGAs, and HSE06 is a screened hybrid. A hyperfine coupling, as ESR or ENDOR sees it, is between the cell's one unpaired electron and a nucleus, with the atoms at rest, scalar relativity and no spin–orbit coupling. It has an isotropic (Fermi contact) part and a dipolar one, and its principal values include both. The core's polarisation is included for O, and left out for the metals. The nuclear g-factors are 5.586 for ¹H, −0.758 for ¹⁷O, 1.231 for ¹¹⁵In, 1.344 for ⁶⁹Ga and 0.350 for ⁶⁷Zn, from PySCF's table. An atom's spin is that within its own sphere, so the atoms' spins add up to less than one, and H's small sphere holds only about 37% of a neutral H atom's. The spread is the share of the atoms over which the spin lies, by the participation ratio of their spins' sizes. The pattern's standard deviation is that in field of all the ESR lines together, resolved splittings included, from the couplings of all the cell's In, Ga and H, taken as those isotopes, over all directions, at a g of 2 and in a much greater field. It isn't one line's width, and where one nucleus gives most of it, ESR may see separate lines. In, Ga and Zn count as bonded to O within 2.65, 2.35 and 2.5 Å, and to H within 2.45, 2.2 and 2.25, and H to O within 1.3.", "film's_making": "The film is modelled by 8 cubic, periodic and stoichiometric cells of 168 atoms, with no surface and no hydrogen of their own. A learned potential cooled each from a melt, at 10 K/ps from 1,900 to 700 K, in a swollen box that it then released, which left it less dense, with wider voids. r²SCAN relaxed the cells to zero pressure, though a cube keeps a shear stress of about 1 GPa, and aged them: it put a vacancy (neutral, and +2) or a proton at each O, or a hydride beside each metal atom, relaxed, undid that and relaxed again, and kept any form that was over 0.04 eV lower with no O–O or metal–metal bond. A wider search can still find lower ones. A sputtered or ALD film isn't made so, and its structure may differ.", "known_errors": "Such a form is almost never the stable one, and many sites have none. Of about 2,100, 99% lay over the mean of the two neighbouring charges in HSE06, and a neutral H atom by 1.7 to 3.2 eV. In eight small radicals in r²SCAN, each element's largest principal values were on average within 3% of those of PySCF with all electrons. In another, whose spin lies in a p orbital of O, r²SCAN's isotropic part there was 50% too large, and HSE06's 4%. At a Zn with spin in its d shell, the core's term that is left out can exceed the isotropic coupling. In six defects' cells in r²SCAN, four k-points moved the largest isotropic coupling by at most 3%, though in three the gap closed, so a larger cell, which wasn't tried, might not hold the electron so. LAK's and HSE06's values are at r²SCAN's structure, and would differ at their own. No second code has repeated a film.", "lab_check": "Against the largest principal values at ten nuclei, of interstitial Zn in ZnSe, H in CaF₂, muonium in MgO and the radicals ZnH, GaO and InO, HSE06's median miss was 5%, with eight within 30%, which passes our bars of 15% and three quarters. r²SCAN's was 5%, and LAK's 6%. But the only Ga and In among them, in GaO and InO, were 46 and 68% too small in HSE06, 30 and 44% in r²SCAN, and 10 and 12% in LAK. We found no measured coupling of a vacancy, or in a film.", "series": "Hyperfine couplings: oxygen vacancies in amorphous InGaZnO₄ of low density (4.75 g/cm³)", "cell": {"name": "cell 4, site 97", "atoms_with_no_defect": "In24 Ga24 Zn24 O96", "side_Å": 13.71, "film's_density_g/cm³": 4.75}, "charge": "+1", "metals_about_the_vacant_site_in_the_perfect_film": "In2Zn", "atoms_within_4_Å_of_the_defect_or_described_below,_by_their_numbers_in_this_cell,_xyz_in_Å": "the vacant site: 0.00 0.00 0.00; In 18: 1.97 0.49 -0.58; Zn 71: 0.97 0.11 2.24; O 89: 1.83 1.46 1.31; O 131: 0.70 -1.77 1.93; Zn 55: -1.23 -1.88 1.60; O 76: -2.76 -0.97 0.63; O 127: 2.55 -1.58 -0.42; O 94: -2.18 0.44 -2.66; Zn 50: 2.08 -2.86 0.95; O 74: -0.69 -2.44 -2.66; O 145: -1.92 -0.91 3.24; Ga 42: -3.33 -0.18 2.21; Ga 28: 3.11 2.20 2.49; In 15: 4.31 3.28 -0.59; O 115: 3.74 1.35 -1.14", "electrons": "one more than O²⁻, OH⁻, H⁻ and H₂ need", "spin's_spread": {"r²SCAN": 0.019, "LAK": 0.02, "HSE06": 0.017}, "atom_with_the_most_spin_in_its_sphere": {"r²SCAN": "In 18", "LAK": "In 18", "HSE06": "In 18"}, "nuclei,_which_are_any_H_and_the_atoms_with_the_most_spin_or_contact_density": [{"nucleus": "¹¹⁵In of atom 18", "neighbours": "O at 2.05, 2.13 and 2.16 Å; nearest metal Zn at 3.02 Å", "from_the_defect_Å": 2.11, "in_the_perfect_film": "O at 2.02, 2.07, 2.08 and 2.10 Å; nearest metal Zn at 2.78 Å", "moved_from_there_Å": 0.22, "spin_in_s,_p_and_d": {"r²SCAN": "0.219 0.099 -0.006", "LAK": "0.221 0.095 -0.011", "HSE06": "0.251 0.095 -0.001"}, "isotropic_coupling_MHz": {"r²SCAN": 6941, "LAK": 6931, "HSE06": 7194}, "principal_values_MHz": {"r²SCAN": [6843, 6844, 7137], "LAK": [6831, 6833, 7130], "HSE06": [7093, 7093, 7397]}}, {"nucleus": "¹⁷O of atom 127", "neighbours_(and_how_many_O_each_metal_has)": "Ga at 1.82 Å (4 O), Zn at 1.94 Å (4 O), In at 2.16 Å (3 O)", "from_the_defect_Å": 3.03, "in_the_perfect_film": "Ga at 1.83 Å (4 O), Zn at 1.97 Å (4 O), In at 2.10 Å (4 O)", "moved_from_there_Å": 0.16, "spin_in_s,_p_and_d": {"r²SCAN": "0.010 0.065 0.000", "LAK": "0.010 0.068 0.000", "HSE06": "0.011 0.063 0.000"}, "isotropic_coupling_MHz": {"r²SCAN": -89, "LAK": -89, "HSE06": -93}, "principal_values_MHz": {"r²SCAN": [-76, -76, -114], "LAK": [-77, -77, -113], "HSE06": [-79, -80, -118]}}, {"nucleus": "¹⁷O of atom 115", "neighbours_(and_how_many_O_each_metal_has)": "In at 2.05 Å (3 O), In at 2.06 Å (5 O), In at 2.09 Å (4 O)", "from_the_defect_Å": 4.13, "in_the_perfect_film": "In at 2.02 Å (4 O), In at 2.07 Å (5 O), In at 2.12 Å (4 O)", "moved_from_there_Å": 0.32, "spin_in_s,_p_and_d": {"r²SCAN": "0.006 0.058 0.000", "LAK": "0.006 0.062 0.000", "HSE06": "0.007 0.057 0.000"}, "isotropic_coupling_MHz": {"r²SCAN": -51.6, "LAK": -53.1, "HSE06": -54.6}, "principal_values_MHz": {"r²SCAN": [-39.6, -40.1, -75.1], "LAK": [-41.7, -42.0, -75.7], "HSE06": [-42.8, -43.1, -77.9]}}, {"nucleus": "⁶⁹Ga of atom 28", "neighbours": "O at 1.81, 1.86, 1.87 and 1.88 Å; nearest metal Zn at 3.00 Å", "from_the_defect_Å": 4.55, "in_the_perfect_film": "O at 1.82, 1.83, 1.86 and 1.87 Å; nearest metal Zn at 3.05 Å", "spin_in_s,_p_and_d": {"r²SCAN": "0.004 0.006 0.002", "LAK": "0.004 0.006 0.002", "HSE06": "0.004 0.006 0.002"}, "isotropic_coupling_MHz": {"r²SCAN": 85.0, "LAK": 78.2, "HSE06": 80.1}, "principal_values_MHz": {"r²SCAN": [80.3, 80.8, 93.8], "LAK": [73.4, 73.7, 87.6], "HSE06": [75.5, 75.9, 88.9]}}, {"nucleus": "⁶⁷Zn of atom 50", "neighbours": "O at 1.94, 1.99, 2.00 and 2.02 Å; nearest metal Zn at 2.83 Å", "from_the_defect_Å": 3.67, "in_the_perfect_film": "O at 1.97, 1.98, 2.00 and 2.04 Å; nearest metal Zn at 2.84 Å", "moved_from_there_Å": 0.11, "spin_in_s,_p_and_d": {"r²SCAN": "0.003 0.002 0.002", "LAK": "0.003 0.002 0.002", "HSE06": "0.003 0.002 0.001"}, "isotropic_coupling_MHz": {"r²SCAN": 12.6, "LAK": 10.7, "HSE06": 12.0}, "principal_values_MHz": {"r²SCAN": [11.9, 12.1, 13.7], "LAK": [10.0, 10.3, 11.9], "HSE06": [11.4, 11.6, 13.0]}}, {"nucleus": "¹¹⁵In of atom 15", "neighbours": "O at 1.98, 2.03, 2.09 and 2.12 Å; nearest metal In at 3.22 Å", "from_the_defect_Å": 5.45, "in_the_perfect_film": "O at 1.98, 2.04, 2.10 and 2.12 Å; nearest metal In at 3.22 Å", "moved_from_there_Å": 0.16, "spin_in_s,_p_and_d": {"r²SCAN": "0.001 0.001 0.001", "LAK": "0.000 0.001 0.001", "HSE06": "0.001 0.001 0.001"}, "isotropic_coupling_MHz": {"r²SCAN": 17.5, "LAK": 12.9, "HSE06": 20.2}, "principal_values_MHz": {"r²SCAN": [15.0, 16.0, 21.7], "LAK": [10.4, 11.4, 16.9], "HSE06": [17.7, 18.4, 24.6]}}], "ESR_pattern's_standard_deviation_mT": {"whole": {"r²SCAN": 712.4, "LAK": 711.4, "HSE06": 738.4}, "without_the_nucleus_that_adds_most": {"r²SCAN": 5.4, "LAK": 4.5, "HSE06": 4.8}}, "run_times": ["r²SCAN single point with spin, and hyperfine couplings, in VASP (167 atoms): 1,954 s on 16 vCPUs (Intel Xeon).", "LAK single point with spin, and hyperfine couplings, in VASP (167 atoms): 3,078 s on 16 vCPUs (AMD EPYC).", "HSE06 single point with spin, and hyperfine couplings, in VASP (167 atoms): 3,498 s on 32 vCPUs (AMD EPYC)."]}